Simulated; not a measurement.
{"formula": "Mg4B6O12S", "space_group": "I-43m", "property": "electronic permittivity and Born charges", "method": {"name": "HSE06 perturbation theory, with the ions held, on the structure from r²SCAN", "program": "dft", "known_error": "In our tests of HSE06 on 19 crystals without moments, the electronic permittivity was typically 2% from the measured one, and at worst 35% too low."}, "notes": ["The indices and the reflectance, at normal incidence, hold well below the gap and above the vibrations, and the polarisability is by Clausius and Mossotti's relation.", "Tensors have x along a and y in the plane of a and b, and a Born tensor is that of the atom at its site's listed position, with a row for each direction of the field.", "The structure's stability wasn't tested in HSE06.", "The remaining notes are on the crystal's structure and ground state.", "The gap in r²SCAN is typically 20 to 30% too narrow, by our tests."], "values": {"electronic_permittivity": 2.8, "refractive_index": 1.67, "principal_refractive_indices": [1.672, 1.672, 1.672], "birefringence": 0.0, "reflectance_below_the_gap": 0.063, "electronic_polarisability_Å3_per_formula_unit": 20.3, "electronic_permittivity_tensor": [[2.8, 0, 0], [0, 2.8, 0], [0, 0, 2.8]], "born_charges_e": [{"site": "Mg", "mean": 2.0, "tensor": [[2.0, 0.06, 0.06], [0.06, 2.0, 0.06], [0.06, 0.06, 2.0]]}, {"site": "B", "mean": 2.54, "tensor": [[2.56, 0, 0], [0, 2.53, 0.13], [0, -0.13, 2.53]]}, {"site": "O", "mean": -1.81, "tensor": [[-1.94, 0.7, 0.03], [0.7, -1.94, 0.03], [-0.02, -0.02, -1.54]]}, {"site": "S", "mean": -1.49}]}, "structure": {"cell": {"a": 7.682}, "sites": [["Mg", "8c", 0.1803, 0.1803, 0.1803], ["B", "12d", 0.25, 0.5, 0], ["O", "24g", 0.1451, 0.1451, 0.4303], ["S", "2a", 0, 0, 0]], "relaxed_in": "r²SCAN", "starting_structure": "a guess, made by putting other elements into another crystal's structure, and relaxing or resizing it with learned potentials"}, "ground_state": {"method": "r²SCAN", "program": "dft", "energy_above_hull_meV_per_atom": 0, "magnetic_order": "none"}, "run_times": {"this_property": ["HSE06 single point (23 atoms, 3×3×3 k-mesh): 10 s on 16 vCPUs (AMD EPYC).", "HSE06 DFPT permittivity and Born charges with their ground state (23 atoms, 3×3×3 k-mesh, further k-points of its own for the field's response): 41 s on 16 vCPUs (AMD EPYC).", "Together these used 14 vCPU-minutes."]}}